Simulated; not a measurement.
{"formula": "BaMoRuP2", "space_group": "I-4m2", "property": "orbital make-up of the electronic states", "method": {"name": "r²SCAN, with Löwdin's projections of the states", "program": "our DFT code", "known_error": "In our tests on 61 crystals, our DFT code and VASP agreed within 0.05 eV on a centre and 1 point on a share nine times in ten, but another choice of orbitals often changes a share by 10 to 60% of itself, and typically moves a centre by 0.1 eV, or by 0.3 for an early metal's d and 0.7 for a metal's p."}, "notes": ["Our DFT code projects the states on free atoms' orbitals, made orthogonal by Löwdin's method, and our own script averages over energy, so counts and shares are approximate.", "A shell's centre is the mean energy of the middle 80% of its filled states, over all its element's atoms, and its marks are the means around their 10% and 90% points. Its count includes its share of the bonds, so a formally empty shell has one too.", "Energies are from the Fermi level, and states are counted down to −12 eV, or −17 for Ba 5p, Mo 4d and P 3p. A shell may have gaps between its marks, so its centre is a mean and needn't be a level. Weight in a distant band can pull a mark far out, and the centre too.", "Densities of states are of both spins, and are converged to about 5%, except beside narrow peaks and in dips. Those at the Fermi level are averaged over about 0.1 eV, so beside a steep edge they take in its tail.", "The rest of the states lies in shells that aren't named, such as most elements' outer s, or in no orbital, as between the atoms. Most metals' empty p shells aren't projected on, so their neighbours' counts and shares take in part of that weight.", "The empty d shell of Ba is projected on for the shares, and not for the counts.", "The d shell of Ba is wide enough to take in part of the neighbours' states, so its weight at the Fermi level can be too high.", "These states are calculated without spin–orbit coupling, which would split Ba 5p.", "The remaining notes are on the crystal's structure and ground state.", "r²SCAN can give a metal moments that are too large, or that the real one lacks, and can choose the wrong order."], "caution": "The crystal's structure or ground state is in some doubt; see the notes after the results.", "structure": {"cell": {"a": 4.044, "c": 12.646}, "sites": [["Ba", "2a", 0, 0, 0], ["Mo", "2c", 0, 0.5, 0.25], ["Ru", "2d", 0, 0.5, 0.75], ["P", "4e", 0, 0, 0.3489]], "relaxed_in": "r²SCAN", "starting_structure": "a calculated one from the Alexandria database"}, "values": {"filled_shells": {"Ba 5p": {"electrons_per_atom": 6.0, "centre_eV": -13.82, "lower_mark_eV": -14.2, "upper_mark_eV": -13.0}, "Mo 4d": {"electrons_per_atom": 5.5, "centre_eV": -2.57, "lower_mark_eV": -6.6, "upper_mark_eV": -0.3}, "Ru 4d": {"electrons_per_atom": 7.5, "centre_eV": -2.6, "lower_mark_eV": -5.4, "upper_mark_eV": -0.5}, "P 3p": {"electrons_per_atom": 3.8, "centre_eV": -3.93, "lower_mark_eV": -5.4, "upper_mark_eV": -1.6}}, "states_at_the_fermi_level_per_eV_per_atom": 0.6, "mean_states_per_eV_per_atom_in_ranges_from_the_fermi_level": {"−1.5 to 0 eV": 0.79, "−0.3 to 0 eV": 0.8, "0 to 0.3 eV": 0.57, "0 to 1.5 eV": 0.54}, "shares_at_the_fermi_level_percent": {"Mo 4d": 48, "Ru 4d": 32, "P 3p": 9, "Ba 5d": 5, "the rest": 6}, "states_at_the_fermi_level_per_eV_per_atom_of_its_element": {"Ba 5d": 0.15, "Mo 4d": 1.45, "Ru 4d": 0.96, "P 3p": 0.13}}, "ground_state": {"method": "r²SCAN", "program": "our DFT code", "energy_above_hull_meV_per_atom": 91, "magnetic_order": "antiferromagnetic", "kind_of_order_is_decided_in_this_method": false}, "notes_on_the_results": {"notes": ["Within 1.5 eV of the Fermi level the density of states, per eV and atom and averaged over about 0.1 eV, is highest (0.98) at −1.25 eV. It stays above half of that from −2.23 to −0.98 eV, which reaches beyond those 1.5 eV. Within 1.5 eV of the Fermi level it is lowest (0.41) at +0.80 eV.", "The remaining notes are on the crystal's structure and ground state.", "The magnetic order is undecided, since the lowest states are too close to rank with confidence."]}, "run_times": {"this_property": ["Our DFT code, r²SCAN single point with density of states, 2 runs (10 atoms, 243 k-points, 1,536-point k-mesh for the density of states, spin-polarised): 28 to 33 s each on 16 vCPUs (AMD EPYC).", "Of these, the runs added for the analysis of the shells (methods run: r²SCAN) used 7.5 vCPU-minutes.", "Of these, the runs added for the analysis of the Fermi level (methods run: r²SCAN) used 8.8 vCPU-minutes.", "A calculation may also rest on runs that weren't added for it."]}}